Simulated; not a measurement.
{"formula": "CuSiO3", "space_group": "R-3", "property": "Bader charges", "method": {"name": "r²SCAN, with Bader's analysis of the density", "program": "our DFT code", "known_error": "In our tests on over 100 crystals, our DFT code's and VASP's mean charges of an element differed by 0.01 e in the median, and by about 0.3 e at most, in perchlorates, where our DFT code's match a calculation with all the electrons."}, "notes": ["Sites are numbered by element in the order of the structure's list, and are given only where an element's atoms differ by 0.05 e or more.", "A Bader charge is not an oxidation state: in a salt it's usually smaller, and in an alloy it also counts how the atoms share the space.", "Our own script averages the atoms' charges, and gives any maximum of the density on a bond between two like atoms of a non-metal or metalloid to those atoms.", "The remaining notes are on the crystal's structure and ground state.", "r²SCAN can choose the wrong magnetic order, or give one to a crystal that really has none."], "caution": "The crystal's structure or ground state is in some doubt; see the notes after the results.", "values": {"mean_charges_e": {"Cu": 1.22, "Si": 3.33, "O": -1.52}, "charges_of_unlike_sites_e": {"O1": -1.43, "O2": -1.44, "O3": -1.68}, "mean_basin_volumes_Å3": {"Cu": 13.3, "Si": 2.8, "O": 16.1}}, "structure": {"cell": {"a": 14.459, "c": 7.736}, "sites": [["Cu", "18f", 0.0101, 0.4089, 0.4448], ["Si", "18f", 0.0423, 0.825, 0.5373], ["O", "18f", 0.0166, 0.7173, 0.4304], ["O", "18f", 0.0574, 0.5544, 0.3751], ["O", "18f", 0.0707, 0.1817, 0.4154]], "relaxed_in": "r²SCAN", "starting_structure": "a measured one from the Crystallography Open Database"}, "ground_state": {"method": "r²SCAN", "program": "our DFT code", "energy_above_hull_meV_per_atom": 50, "magnetic_order": "antiferromagnetic"}, "notes_on_the_results": {"notes": ["The basins leave out 17% of the cell, where the density is under 0.001 electrons per bohr³.", "The remaining notes are on the crystal's structure and ground state.", "Without a U, the gap in r²SCAN of a compound with moments on an open d shell can be several times too narrow."]}, "run_times": {"this_property": ["Our DFT code, r²SCAN single point with Bader charges (60 atoms, 54 k-points, spin-polarised): 82 s on 16 vCPUs (Intel Xeon)."]}}